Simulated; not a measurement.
{"formula": "K2Sc2SnSe6", "space_group": "C2/m", "property": "refractive index and optical absorption", "method": {"name": "r²SCAN+rVV10 by independent particles, moved to HSE06's gap, without excitons, local fields, phonons or spin–orbit coupling", "program": "dft", "known_error": "In our tests on 54 crystals with direct gaps over 1.2 eV, it missed the refractive index measured below the gap by 3% on average, while Abbe numbers were about a quarter too high, and absorption near the edge was often only half the measured."}, "notes": ["The onsets share the error of HSE06's gap. In our tests on 150 semiconductors to which it gave 1 to 4 eV, HSE06 missed the measured gap by 0.3 eV on average, and was up to about 1 eV too narrow in ionic ones.", "The remaining notes are on the crystal's structure and ground state.", "With spin–orbit coupling a gap in r²SCAN+rVV10 is usually too narrow, so it needn't be nearer the real one than the gap without."], "caution": "Some of these results are doubtful; see the notes after them.", "structure": {"cell": {"a": 6.756, "b": 11.768, "c": 8.071, "beta": 106.41}, "sites": [["K", "4g", 0, 0.1671, 0], ["Sc", "4h", 0, 0.3315, 0.5], ["Sn", "2c", 0, 0, 0.5], ["Se", "4i", 0.2656, 0, 0.3058], ["Se", "8j", 0.2339, 0.1652, 0.6966]], "relaxed_in": "r²SCAN+rVV10", "starting_structure": "a calculated one from the Alexandria database"}, "values": {"refractive_index_at_long_wavelengths": 2.53, "electronic_permittivity": 6.42, "refractive_index_at_589_nm": 2.9, "refractive_index_at_589_nm_by_polarisation": {"perpendicular to the ab plane": 2.49, "along b": 3.05, "along a": 3.14}, "birefringence_at_long_wavelengths": 0.344, "birefringence_at_589_nm": 0.651, "abbe_number": null, "onset_of_direct_absorption_at_1_per_μm_eV": 1.82, "onset_above_band_gap_eV": 0.39, "onset_of_direct_absorption_at_10_per_μm_eV": 2.16, "direct_absorption_at_589_nm_per_μm": 9.1, "efficiency_of_an_ideal_solar_cell_0.5_μm_thick_by_direct_absorption_percent": 19.6}, "ground_state": {"method": "r²SCAN+rVV10", "program": "dft", "energy_above_hull_meV_per_atom": 18, "magnetic_order": "none"}, "notes_on_the_results": {"notes": ["Every transition is moved up by 0.49 eV, which makes the least direct gap 1.82 eV, as in HSE06. The band gap in HSE06 is 1.43 eV, and without phonons nothing is absorbed between the two.", "The transition across r²SCAN+rVV10's least direct gap, at Γ, is allowed: its Kane energy 2|p|²/m is 3.04 eV, as a mean over polarisations. That is summed over the 2 transitions within about 0.03 eV of the lowest.", "Some polarisation reaches 1 per μm at 1.82 eV, and at 2.30 eV all of them do, a spread of 0.48 eV. The first polarisation lies along b and the last perpendicular to the ab plane, 90° apart.", "Up to 9 eV, the mean ε₂, smoothed by 0.1 eV, has 6 peaks, of which the lowest in energy and the most prominent are 3.7 at 2.3 eV, 5.6 at 3.6 eV, 8.7 at 5.0 eV and 11 at 6.3 eV.", "Light of 589 nm lies above the direct gap, so the index there is the real part of a complex one, which we haven't tested and which can change fast with the wavelength. The mean index doesn't rise from 656 nm to 486, where it is 3.10 and 2.59, so it has no Abbe number.", "Sunlight (AM1.5G) offers 31.8 mA/cm² above the band gap of 1.43 eV, of which a film 500 nm thick on a mirror, with no reflection at its front, absorbs 19.1 by direct transitions. With only the radiative loss of a perfect absorber with that gap, a film's efficiency would be 19.6%. With so indirect a gap a real film also absorbs with a phonon's help, as silicon does, and could be far more efficient.", "Spin–orbit coupling, which is left out, narrows the least direct gap by 0.15 eV, and may move the onsets by as much. The absorption at 589 nm could then be much stronger.", "The remaining notes are on the crystal's structure and ground state.", "At its size, the gap in r²SCAN+rVV10 is typically 20 to 40% too narrow, by our tests, and can be under half the real one."]}, "run_times": {"this_property": ["HSE06 single point with band energies (11 atoms, 48 k-points, bands at 6 k-points): 22 s on 16 vCPUs (AMD EPYC).", "r²SCAN+rVV10 single point with independent-particle optics (11 atoms, 108 k-points, 140 bands, k·p interpolation between the k-points): 2.3 min on 4 vCPUs (Intel Xeon).", "r²SCAN+rVV10 single point with independent-particle optics (11 atoms, 108 k-points, 1 k-point for the optics, 28 empty bands): 19 s on 16 vCPUs (Intel Xeon).", "Together these used 20 vCPU-minutes."]}}